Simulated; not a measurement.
{"formula": "TaV", "space_group": "P6_3/mmc", "property": "optical response and colour of a metal", "method": {"name": "r²SCAN", "program": "dft", "known_error": "In our tests on 21 metals, its reflectance near 633 nm missed the measured one by 4 percentage points in the median, but by 19 to 28 in copper, TiN and AuAl₂, and in an earlier test by 38 in VN."}, "notes": ["The spectrum is that of independent particles, without local fields or spin–orbit coupling. The free electrons' damping isn't calculated, but taken as 0.1 eV. The transitions between bands are smeared by 0.1 eV, and their lifetimes, which would smooth peaks and dips, are left out.", "A reflectance is a flat surface's at normal incidence, and the colour is that of its mirror reflection in daylight. They and ε are means over polarisations. The film is free-standing and has that mean ε, and the sunlight is AM1.5G. The sphere is far smaller than the wavelength, and a value for a range is a mean over photon energy.", "The lowest plasmon is taken as the first energy at which ε₁ rises through zero with an ε₂ under 2, or under 5 if that zero is sharp. The strongest peak of energy loss can lie far higher. Over 8 eV ε₁ often grazes zero, so the plasmon can be many eV wide, and another zero could have counted. Its energy hasn't been tested against measurement."], "values": {"unscreened_plasma_energy_of_free_electrons_eV": 2.28, "least_unscreened_plasma_energy_over_polarisations_eV": 2.1, "polarisation_of_plasmon_and_onset": "across c", "lowest_plasmon_eV": 20.79, "interband_onset_eV": null, "reflectance_percent": {"450 nm": 65, "550 nm": 64, "633 nm": 61, "650 nm": 61}, "permittivity_at_633_nm": {"ε1": 6.5, "ε2": 36}, "interband_ε2": {"0.5 eV": 60, "0.75 eV": 48, "1 eV": 51, "1.25 eV": 49, "1.5 eV": 44, "2 eV": 37, "3 eV": 20, "5 eV": 13}, "colour_CIELAB": {"L*": 83, "a*": -1, "b*": -1, "C*": 1}, "sunlight_absorbed_by_an_opaque_piece_percent": 37, "daylight_through_a_10_nm_film_percent": 11, "width_of_hyperbolic_range_eV": 0.0, "absorption_of_a_small_sphere_in_water_um2_per_um3": {"400 to 700 nm": 9.0, "700 to 1350 nm": 2.8}, "mean_interband_ε2_from_800_to_2500_nm": 50}, "structure": {"cell": {"a": 5.143, "c": 8.269}, "sites": [["Ta", "2a", 0, 0, 0], ["Ta", "4f", "1/3", "2/3", 0.0633], ["V", "6h", 0.826, 0.652, 0.25]], "relaxed_in": "r²SCAN", "starting_structure": "a calculated one from the Open Quantum Materials Database"}, "ground_state": {"method": "r²SCAN", "program": "dft", "energy_above_hull_meV_per_atom": 23, "magnetic_order": "none"}, "notes_on_the_results": {"notes": ["The free electrons' plasma energy is 2.28 eV (2.4 across c and 2.1 along c). The plasmon is given for light polarised across c, where the crystal conducts best. That polarisation's ε₁ first rises through zero at 0.35 eV, but with an ε₂ of 93 that is too damped to count as a plasmon. The lowest zero that is sharp, or has little loss, is the plasmon at 20.79 eV.", "For light polarised across c, the ε₂ of the transitions between bands is already over 1 at 0.3 eV, the lowest energy that is looked at, so no onset is given. A clear window, in which it stays under 1 just above the plasmon, is looked for only where the plasmon lies under 5 eV.", "The absorption of a small sphere of it in water has no strong, clear peak between 0.5 and 5 eV, but rises to 40 μm² per μm³ by 5 eV. The sphere's plasmon needs ε₁ near −3.5 and a small ε₂.", "The remaining notes are on the crystal's structure and ground state.", "Spin–orbit coupling takes the ground state's density of states at the Fermi level from 0.64 to 0.50 per eV per atom."]}, "run_times": {"this_property": ["r²SCAN single point with independent-particle optics (12 atoms, 486 k-points, 198 bands, k·p interpolation between the k-points): 2.3 min on 4 vCPUs (AMD EPYC)."]}}